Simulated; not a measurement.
{"formula": "KAgAuBr6", "space_group": "P1", "property": "magnetic ground state among collinear orders", "method": {"name": "r²SCAN+rVV10", "program": "dft", "known_error": "On insulators without a U in our tests, it told rightly whether a magnet has a net moment or is an antiferromagnet in 124 of 135, missed measured ordered moments by 0.4 μB on average, and gave an order to 9 of 22 that really have none. Its competing phases and elements may have used any of our builds. Put on one zero, their energies agreed within 0.13 meV per atom in nine of ten, but about one magnetic run in fifty ended in another state."}, "notes": ["The moments are spins alone, and a site's is that within a sphere whose radius is about 0.4 of its atom's shortest bond.", "A label such as Br1 counts that element's sites, in the structure's order.", "The values with spin–orbit coupling rest on a further run, with no atom moved and the spins started along c. All the others leave it out."], "caution": "Some of these results are doubtful; see the notes after them.", "structure": {"cell": {"a": 6.435, "b": 6.959, "c": 7.503, "alpha": 82.55, "beta": 105.49, "gamma": 115.61}, "sites": [["K", "1a", 0, 0, 0], ["Ag", "1a", 0.7494, 0.3669, 0.2485], ["Au", "1a", 0.417, 0.4286, 0.5609], ["Br", "1a", 0.1247, 0.5897, 0.1411], ["Br", "1a", 0.3862, 0.1289, 0.393], ["Br", "1a", 0.4596, 0.7072, 0.7509], ["Br", "1a", 0.5623, 0.1356, -0.0387], ["Br", "1a", 0.8031, 0.652, 0.487], ["Br", "1a", 1.0141, 0.2125, 0.5973]], "relaxed_in": "r²SCAN+rVV10", "starting_structure": "a calculated one from the Alexandria database"}, "values": {"magnetic_order": "ferromagnetic", "kind_of_order_is_decided_in_this_method": false, "net_moment_μB_per_formula_unit": 1.0, "magnetisation_T": 0.04, "site_moments_μB": {"Ag": 0.29, "Br1": 0.16, "Br2": 0.09, "Br4": 0.15, "Br5": 0.08}, "with_spin_orbit": {"sizes_of_spin_moments_μB": {"Ag": 0.28, "Br": {"from": 0.01, "to": 0.16}}, "net_spin_moment_μB_per_formula_unit": 0.99}, "without_it_on_the_same_k_points": {"sizes_of_spin_moments_μB": {"Ag": 0.29, "Br": {"from": 0.01, "to": 0.16}}, "net_spin_moment_μB_per_formula_unit": 1.0}, "list_of_orders": [{"order": "parallel spins", "energy_meV_per_magnetic_atom": 0}, {"order": "spins opposed in all of the Ag–Ag pairs at 6.43 Å, all at 6.96 Å and all at 7.50 Å", "energy_meV_per_magnetic_atom": 0.2}, {"order": "spins opposed in none of the Ag–Ag pairs at 6.43 Å, all at 6.96 Å and all at 7.50 Å", "energy_meV_per_magnetic_atom": 0.3}, {"order": "spins opposed in none of the Ag–Ag pairs at 6.43 Å, none at 6.96 Å and all at 7.50 Å", "energy_meV_per_magnetic_atom": 0.4}]}, "ground_state": {"method": "r²SCAN+rVV10", "program": "dft", "energy_above_hull_meV_per_atom": 77}, "notes_on_the_results": {"notes": ["By their coarse meshes of k-points, the list's energies can be several meV off.", "The crystal's relaxation moved far from the starting structure.", "The magnetic order is undecided, since the lowest states are too close to rank with confidence. One of them has opposed spins and no net moment, and the values are for another.", "This is the lowest state found from 13 collinear starts. The list's distances and energies, per Ag, are from rougher runs with fewer k-points, on the structure relaxed from parallel spins. With the full k-points, and relaxed only where that promised a gain, the best other state lies 0.2 meV per Ag higher. In the rougher runs, an opposed order at +0.8 meV per Ag has a gap in r²SCAN+rVV10 that is 0.09 eV wider than parallel spins'. The list leaves out further states, from +0.5 up.", "In r²SCAN+rVV10, a gap as narrow as this crystal's is often half the real one, or less."]}}